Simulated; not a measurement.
{"formula": "BaCaWF7", "space_group": "P2_1/c", "property": "relaxed structure and formation energy", "method": {"name": "r²SCAN+U (U = 3 eV on W)", "program": "dft", "known_error": "On oxides and halides with a U in our tests, it missed measured formation enthalpies by 0.03 eV per atom and volumes by 1% on average. Its competing phases and elements may have used any of our builds. Put on one zero, their energies agreed within 0.13 meV per atom in nine of ten, but about one magnetic run in fifty ended in another state."}, "notes": ["The values with spin–orbit coupling rest on a further run, with no atom moved and the spins started along c. All the others leave it out.", "The hull is built from a list of measured and predicted phases of these elements, in the same method. Most of those were relaxed by a learned potential and then loosely by DFT, which in a few left the potential's cell as it was.", "The energies of the metals with a U, and of O₂, F₂ and Cl₂, each have a shift that is fitted to measured formation enthalpies.", "In our tests on fluorides of Cr and Co, the method favoured the metal's higher valence by about 0.2 eV per metal atom, which bears on the energy above the hull.", "A label such as F1 counts that element's sites, in the structure's order.", "The formation energy is relative to bcc Ba, fcc Ca, W's fitted energy and F₂'s fitted energy.", "The formation energy isn't corrected for spin–orbit coupling.", "The gap in r²SCAN+U may be too narrow, but a U on Mo or W can also open a gap in a crystal that is really a metal.", "The magnetic orders were compared without spin–orbit coupling, which is strong on W, and can change which is lowest.", "r²SCAN+U can choose the wrong magnetic order, or give one to a crystal that really has none."], "caution": "Some of these results are doubtful; see the notes after them.", "values": {"formation_energy_eV_per_atom": -3.529, "energy_above_hull_meV_per_atom": 67, "band_gap_eV": 4.07, "gap_is_direct": false, "least_direct_gap_eV": 4.08, "density_g_per_cm3": 5.4, "volume_Å3_per_atom": 15.2, "magnetic_order": "antiferromagnetic", "kind_of_order_is_decided_in_this_method": false, "net_moment_μB_per_formula_unit": 0.0, "band_gap_with_spin_orbit_eV": 3.95, "dimensions_of_bonding": 3, "is_polar": false, "nearest_neighbours_Å": {"W–F": 2.06, "Ca–F": 2.21, "Ba–F": 2.59}, "neighbours": {"Ba": "10 F at 2.59 to 3.33 Å [1 more F at 3.50 Å]", "Ca": "7 F at 2.21 to 2.46 Å", "W": "6 F at 2.06 to 2.10 Å [WF₆ octahedron, angles 79 to 103°]", "F1 and F7": "1 W at 2.08 to 2.10 Å, 1 Ca at 2.28 to 2.43 Å and 2 Ba at 2.94 to 3.33 Å", "F2": "1 Ca at 2.21 Å and 2 Ba at 2.59 and 2.61 Å", "F3": "1 W at 2.08 Å and 2 Ca at 2.25 and 2.46 Å", "F4 and F5": "1 W at 2.06 to 2.07 Å, 1 Ca at 2.25 to 2.36 Å and 1 Ba at 2.77 to 2.94 Å", "F6": "1 W at 2.07 Å and 2 Ba at 2.68 and 2.73 Å"}, "shortest_distances_of_other_pairs_Å": {"Ca–W": 3.39, "Ba–W": 3.85, "Ca–Ca": 3.89}, "lowest_mixture_of_other_formulas": [{"formula": "BaWF6", "space_group": "C2/m", "share_of_atoms": 0.6, "formation_energy_eV_per_atom": -3.339, "structure_is_by_analogy": true}, {"formula": "CaF2", "space_group": "Fm-3m", "share_of_atoms": 0.3, "formation_energy_eV_per_atom": -4.259, "structure_is_from": "the Materials Project"}, {"formula": "BaF2", "space_group": "Fm-3m", "share_of_atoms": 0.075, "formation_energy_eV_per_atom": -4.197, "structure_is_from": "the Materials Project"}, {"formula": "W", "share_of_atoms": 0.025}], "energy_above_that_mixture_meV_per_atom": 67}, "structure": {"cell": {"a": 5.749, "b": 10.933, "c": 9.673, "beta": 90.62}, "sites": [["Ba", "4e", 0.2273, 0.151, 0.4769], ["Ca", "4e", 0.1946, 0.572, 0.3581], ["W", "4e", 0.3049, 0.656, 0.7035], ["F", "4e", 0.0035, 0.7438, 0.7747], ["F", "4e", 0.0851, 0.5183, 0.1465], ["F", "4e", 0.1595, 0.5073, 0.6005], ["F", "4e", 0.2034, 0.7346, 0.5185], ["F", "4e", 0.3869, 0.1055, 0.8891], ["F", "4e", 0.4184, 0.5588, 0.8746], ["F", "4e", 0.4873, 0.6931, 0.279]], "relaxed_in": "r²SCAN+U (U = 3 eV on W)", "before_relaxation": {"source": "a calculated one from the Alexandria database", "space_group": "P2_1/c", "cell": {"a": 5.892, "b": 11.117, "c": 9.861, "beta": 90.48}, "sites": [["Ba", "4e", 0.2247, 0.1482, 0.474], ["Ca", "4e", 0.1921, 0.5691, 0.3565], ["W", "4e", 0.3019, 0.6559, 0.7023], ["F", "4e", 0.0024, 0.7448, 0.7724], ["F", "4e", 0.0808, 0.5149, 0.1471], ["F", "4e", 0.1591, 0.5039, 0.6029], ["F", "4e", 0.1961, 0.7299, 0.5152], ["F", "4e", 0.3879, 0.1059, 0.8888], ["F", "4e", 0.417, 0.5639, 0.8773], ["F", "4e", 0.476, 0.6866, 0.2677]]}}, "notes_on_the_results": {"notes": ["DFT reaches this structure both by itself and after a learned potential has taken the relaxation's first steps. No distortion of lower symmetry was looked for, except any that an order of spins or orbitals brings, so the crystal may be unstable against one.", "The lowest orders that were compared lie within 1 meV per magnetic atom of each other, so in this method the crystal would order only below about 10 K, if at all, unless other pairs of spins couple more strongly.", "Through its 10 F, Ba shares edges with 4 Ba, 2 Ca and 3 W, and corners with 4 Ca and 2 W. Through its 7 F, Ca shares edges with 2 Ba, 1 Ca and 2 W, and corners with 4 Ba and 2 W. Through its 6 F, W shares edges with 3 Ba and 2 Ca, and corners with 2 Ba and 2 Ca.", "The lowest calculated mixture of competing phases rests on the fitted energy of W, with which that metal's compounds are usually off by 0.1 eV for each of its atoms, and seldom by over 0.3. Alloys and other metal-rich compounds of W are left out in r²SCAN+U, and one of them might lower the mixture.", "The magnetic order is undecided, since the lowest states are too close to rank with confidence.", "The gap depends on the order: in r²SCAN+U and on the same k-points, another state, with a net moment of 1.5 μB per formula unit, has a gap that is 0.13 eV narrower.", "Occupations of the d shells' natural orbitals, out of 1 for each spin, with U = 3 eV on W: W, majority 0.99 × 2, 0.98, 0.22, 0.21 and minority 0.20, 0.19, 0.09 × 2, 0.08.", "The band gap is indirect, from the zone-boundary point k = (0.5, 0, 0) to Γ. The least direct gap lies at Γ. Here k is in the reciprocal axes of the conventional cell.", "Its band edges weren't searched for again with spin–orbit coupling, so its gap with that may be too wide."]}, "run_times": {"relaxation_and_ground_state": ["The learned potential PET-MAD, first guess at the structure, which DFT may not use (40 atoms): 19 s on 4 vCPUs (AMD EPYC).", "r²SCAN+U single point, 21 runs (spin-polarised): from 7 s (40 atoms, 12 k-points, light settings) to 59 s (40 atoms, 60 k-points) on 16 vCPUs, summing to 8.2 min.", "r²SCAN+U single point (40 atoms, 12 k-points, light settings): 47 s on 4 vCPUs (Intel Xeon).", "r²SCAN+U relaxation, 4 runs (40 atoms, spin-polarised): from 21 s (12 k-points, 5 steps) to 66 s (20 k-points, 10 steps) on 16 vCPUs, summing to 2.8 min.", "r²SCAN+U single point with band energies, 3 runs (40 atoms, spin-polarised): from 22 s (12 k-points, bands at 18 k-points) to 80 s (60 k-points, bands at 94 k-points) on 16 vCPUs (AMD EPYC), summing to 2.7 min.", "r²SCAN+U+SOC single point with band energies (40 atoms, 12 k-points, bands at 18 k-points): 85 s on 16 vCPUs (AMD EPYC).", "Together these used 4.1 vCPU-hours."]}}